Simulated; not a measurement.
{"formula": "Fe2Ga2S5", "space_group": "P6_3/mmc", "property": "one free layer's structure and bands, and the energy to peel it off the crystal", "method": {"name": "r²SCAN+rVV10", "program": "dft", "known_error": "Layers with moments or a Hubbard U are all but untested against measurement, and in our tests of r²SCAN+rVV10 on others its exfoliation energies lay within the wide scatter of measurements for three crystals and 35% under the one measurement for a fourth, and of gapless layers only graphene has been compared, whose work function it put 0.3 eV too low."}, "notes": ["The layer's values leave out spin–orbit coupling.", "The free layer keeps the order of spins that it has within the crystal, and no other was tried.", "r²SCAN can give a metal moments that the real one lacks, so the layer's may be false, and so may the bands that it has with them.", "The crystal's spins or orbitals distort it. The bulk structure given here averages that out, but the layer keeps it, and its strain and contacts are counted from the distorted crystal.", "The shortest contact between the crystal's layers is S–S.", "The layer was relaxed with about 14 Å of vacuum between its images, keeping its symmetry, and wasn't tested for distortions or unstable vibrations. Its cell is converged to about 0.3% by its stress, with any steps made between relaxations in fixed cells.", "The space group and the ground state are the bulk crystal's, as are the sizes of the errors in the later notes, though their warnings about the method hold for the layer too.", "The remaining notes are on the crystal's structure and ground state.", "Without a U, r²SCAN+rVV10 can turn an insulating sulfide or selenide with moments into a metal, as r²SCAN did GaV₄S₈ in our tests, though most such metals had no gap in HSE06 either.", "r²SCAN+rVV10 can give a metal moments that are too large, or that the real one lacks, and can choose the wrong order."], "caution": "The crystal's structure or ground state is in some doubt; see the notes after the results.", "values": {"exfoliation_energy_meV_per_Å2": 16.9, "exfoliation_energy_meV_per_atom": 22, "layer_band_gap_eV": 0.0, "layer_states_at_fermi_level_per_eV_per_atom": 0.55, "layer_work_function_eV": 4.15, "layer_magnetic_order": "antiferromagnetic", "layer_thickness_between_outermost_nuclei_Å": 11.62, "layer_strain_when_freed_percent": 0.0, "layer_spacing_in_the_crystal_Å": 14.78, "shortest_contact_between_layers_Å": 3.8}, "structure": {"free_layer": {"layer_group_in_its_standard_setting": "cm2m", "cell": {"a": 3.606, "b": 6.358, "gamma": 90.0}, "columns": ["element", "x", "y", "height_Å", "moment_within_its_sphere_μB"], "atoms": [["Fe", 0.0, 0.3379, -1.292, -3.32], ["Fe", 0.5, 0.8379, -1.292, 3.32], ["Fe", 0.0, 0.3379, 1.292, -3.32], ["Fe", 0.5, 0.8379, 1.292, 3.32], ["Ga", 0.0, 0.9902, -4.79, 0.0], ["Ga", 0.5, 0.4902, -4.79, 0.0], ["Ga", 0.0, 0.9902, 4.79, 0.0], ["Ga", 0.5, 0.4902, 4.79, 0.0], ["S", 0.0, 0.6588, -5.808, -0.01], ["S", 0.5, 0.1588, -5.808, 0.01], ["S", 0.0, 0.9995, -2.592, 0.03], ["S", 0.5, 0.4995, -2.592, -0.03], ["S", 0.0, 0.6621, 0.0, 0.05], ["S", 0.5, 0.1621, 0.0, -0.05], ["S", 0.0, 0.9995, 2.592, 0.03], ["S", 0.5, 0.4995, 2.592, -0.03], ["S", 0.0, 0.6588, 5.808, -0.01], ["S", 0.5, 0.1588, 5.808, 0.01]], "relaxed_in": "r²SCAN+rVV10"}, "bulk_crystal": {"cell": {"a": 3.638, "c": 29.57}, "sites": [["Fe", "4e", 0, 0, 0.2063], ["Ga", "4f", "1/3", "2/3", 0.5881], ["S", "2c", "1/3", "2/3", 0.25], ["S", "4f", "1/3", "2/3", 0.0537], ["S", "4f", "1/3", "2/3", 0.6624]], "relaxed_in": "r²SCAN+rVV10", "starting_structure": "a calculated one from the Materials Project"}}, "ground_state": {"method": "r²SCAN+rVV10", "program": "dft", "energy_above_hull_meV_per_atom": 41, "magnetic_order": "antiferromagnetic", "kind_of_order_is_decided_in_this_method": false}, "notes_on_the_results": {"notes": ["No better stacking is given, since the crystal's electrons seem to fall to a lower state as soon as the layers slide. In the DFT code a slip of only 0.12 Å ended 1.7 meV per atom lower than the forces and stresses account for, so the crystal's own energy and bands may be those of a higher state. The exfoliation energy and the free layer's values may share that fault.", "The cell given is the layer's magnetic one, with 2 times the area of its chemical cell.", "The remaining notes are on the crystal's structure and ground state.", "The magnetic order is undecided, since the states that were compared may fill their orbitals differently.", "In its magnetic order, a distortion strains the crystal by up to 0.9% and shifts atoms by up to 0.10 Å, which is averaged out in the structure that is given."]}, "run_times": {"this_property": ["r²SCAN+rVV10 single point, 7 runs (spin-polarised): from 33 s (18 atoms, 135 k-points, cell with vacuum) to 9.1 min (36 atoms, 405 k-points) on 16 vCPUs, summing to 20 min.", "r²SCAN+rVV10 relaxation in a fixed cell, 3 runs (18 atoms, 135 k-points, spin-polarised, cell with vacuum): from 31 s (3 steps) to 52 s (5 steps) on 16 vCPUs (AMD EPYC), summing to 2.1 min.", "r²SCAN+rVV10 single point with band energies (18 atoms, 135 k-points, bands at 98 k-points, spin-polarised, cell with vacuum): 1.8 min on 16 vCPUs (AMD EPYC).", "Together these used 6.4 vCPU-hours."]}}